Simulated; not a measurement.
{"formula": "K2SrCeO4", "space_group": "P2/m", "property": "orbital make-up of the electronic states", "method": {"name": "r²SCAN, with Löwdin's projections of the states", "program": "our DFT code", "known_error": "In our tests on 61 crystals, our DFT code and VASP agreed within 0.05 eV on a centre and 1 point on a share nine times in ten, but another choice of orbitals often changes a share by 10 to 60% of itself, and typically moves a centre by 0.1 eV, or by 0.3 for an early metal's d and 0.7 for a metal's p."}, "notes": ["Our DFT code projects the states on free atoms' orbitals, made orthogonal by Löwdin's method, and our own script averages over energy, so counts and shares are approximate.", "A shell's centre is the mean energy of the middle 80% of its filled states, over all its element's atoms, and its marks are the means around their 10% and 90% points. Its count includes its share of the bonds, so a formally empty shell has one too.", "What a shell has below the lowest energy that is counted, as in the 2s bands of N, O and F, is left out, so its count can be short.", "Energies are from the valence-band top, and states are counted down to −12 eV, or −17 for K 3p. A shell may have gaps between its marks, so its centre is a mean and needn't be a level. Weight in a distant band can pull a mark far out, and the centre too.", "The shares of the highest filled and the lowest empty state are means over any states that are degenerate with them. Those within 0.3 eV can differ, since a flatter band nearby can outweigh that state.", "The rest of the states lies in shells that aren't named, such as most elements' outer s, or in no orbital, as between the atoms. Most metals' empty p shells aren't projected on, so their neighbours' counts and shares take in part of that weight.", "The empty d shell of Sr is projected on for the shares, and not for the counts.", "The d shells of Sr and Ce are wide enough to take in part of the neighbours' states, so their weight in the filled states can be too high.", "These states are calculated without spin–orbit coupling, which would split Ce 4f.", "The remaining notes are on the crystal's structure and ground state.", "The gap in r²SCAN is typically 20 to 30% too narrow, by our tests."], "values": {"filled_shells": {"K 3p": {"electrons_per_atom": 6.0, "centre_eV": -12.42, "lower_mark_eV": -13.1, "upper_mark_eV": -11.8}, "Ce 5d": {"electrons_per_atom": 1.5, "centre_eV": -1.74, "lower_mark_eV": -2.2, "upper_mark_eV": -0.9}, "Ce 4f": {"electrons_per_atom": 0.9, "centre_eV": -0.64, "lower_mark_eV": -1.3, "upper_mark_eV": -0.1}, "O 2p": {"electrons_per_atom": 5.0, "centre_eV": -1.03, "lower_mark_eV": -2.0, "upper_mark_eV": -0.3}}, "shares_within_0.3_eV_of_the_valence_band_top_percent": {"O 2p": 82, "Ce 4f": 8, "Sr 4d": 2, "the rest": 7}, "shares_within_0.3_eV_of_the_conduction_band_bottom_percent": {"Ce 4f": 98, "O 2p": 1}, "shares_of_the_highest_filled_state_percent": {"O 2p": 83, "Ce 4f": 9, "the rest": 9}, "shares_of_the_lowest_empty_state_percent": {"Ce 4f": 98, "Sr 4d": 1, "the rest": 1}}, "structure": {"cell": {"a": 6.274, "b": 3.636, "c": 6.526, "beta": 108.79}, "sites": [["K", "1a", 0, 0, 0], ["K", "1e", 0.5, 0.5, 0], ["Sr", "1f", 0, 0.5, 0.5], ["Ce", "1g", 0.5, 0, 0.5], ["O", "2m", 0.2675, 0, 0.6892], ["O", "2n", 0.289, 0.5, 0.3065]], "relaxed_in": "r²SCAN", "starting_structure": "a calculated one from the Alexandria database"}, "ground_state": {"method": "r²SCAN", "program": "our DFT code", "energy_above_hull_meV_per_atom": 0, "magnetic_order": "none"}, "notes_on_the_results": {"notes": ["The highest energy at which K 3p holds most of the states is −11.68 eV, and the next band begins 9.10 eV above that."]}, "run_times": {"this_property": ["Our DFT code, r²SCAN single point with density of states, 2 runs (8 atoms, 140 k-points, 1,350-point k-mesh for the density of states): 24 to 30 s each on 16 vCPUs (Intel Xeon).", "Of these, the runs added for the analysis of the shells (methods run: r²SCAN) used 6.4 vCPU-minutes.", "Of these, the runs added for the analysis of the band edges (methods run: r²SCAN) used 8.0 vCPU-minutes.", "A calculation may also rest on runs that weren't added for it."]}}